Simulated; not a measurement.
{"material": "amorphous As₄₂S₅₈", "family": "infrared chalcogenide glasses", "design": {"base": "As", "second": "S", "second_percent": 58, "third": null, "third_percent": 0, "fourth": null, "fourth_percent": 0}, "nominal_atomic_percent": {"As": 42.0, "S": 58.0}, "method": "A learned potential (a NEP) cooled 6 melts of about 100 atoms (starting temperature 1200 K) at 0.7 K/ps, under 0.3 GPa, and another, PET-MAD, annealed them. r²SCAN+rVV10 then relaxed each glass's atoms and volume at 0 K. The melts were cooled under a load, which was chosen to bring six trial glasses near their measured densities. So fast a quench leaves more disorder than a real glass has, and the composition may really crystallise or unmix. VASP then calculated the cells in r²SCAN+rVV10 at one k-point, without spin. A cell counts as relaxed if no force is over 0.15 eV/Å. A learned potential proposes how the ions follow a strain or a field, and directions in which it slides are pinned. That can leave one cell's modulus a fifth too high. The moduli are Voigt's averages, an upper bound. Neighbours are counted within 0.4 Å of the sum of their covalent radii but not across four-membered rings, and their means are over the atoms. The mean bond length averages each kind of bond's median. The formation energy is from the elements' crystals and molecules, whose runs had their own cutoff and k-meshes, with no correction. The electrons' responses are plain r²SCAN's. The spectrum is of independent electrons on a finer mesh, with the empty bands raised by HSE06's shift. Tauc's line is fitted where α is 100,000 to 400,000 per cm. The index is at 1550 nm, from that spectrum alone. The index leaves out the defects' absorption, below the Tauc gap or under 0.25 eV in r²SCAN. A nearly gapless cell's index can be a fifth from the others'.", "check_against_measurements": {"summary": "Against measurements on chalcogenide films and glasses, this method's mean error, and its root-mean-square error in a change, were: density 3% low and 4% (32 cases, and 1 with no value); Young's modulus 14% low and 20% (32 cases); index 7% high and 11% (18 cases); dielectric constant κ 4% high and 24% (8 cases, and 2 with no value); Tauc gap 22% low and 29% (27 cases). Over amorphous materials of all sorts, they were 1% high and 2% for 50 bond lengths, and 1% high and 13% for 53 coordination numbers. Between like materials the Tauc gap did no better than predicting no change. There were too few cases to judge dielectric constant κ. No formation energy or thermal conductivity was compared.", "properties": {"density": {"bar": "met", "least_change_taken_as_resolved": "10%"}, "Young's modulus": {"bar": "missed, with an error in a change of 20%, against a bar of 13% and 44% for predicting no change", "least_change_taken_as_resolved": "22%"}, "refractive index": {"bar": "missed, with an error in a change of 11%, against a bar of 3.5% and 22% for predicting no change", "least_change_taken_as_resolved": "13%"}, "mean bond length": {"bar": "missed, with an error in a change of 2.7% among films, against a bar of 2% and 22% for predicting no change", "least_change_taken_as_resolved": "4%"}, "mean coordination number": {"bar": "missed, with an error in a change of 13% (15% among films), against a bar of 10% and 69% for predicting no change", "least_change_taken_as_resolved": "17%"}}, "failed": {"Tauc gap, between like materials": "an error in a change of 29%, against a bar of 9% and 24% for predicting no change"}}, "remarks": ["Tauc's line is fitted to the cells' mean r²SCAN spectrum of independent electrons, raised by that much, where α is 100,000 to 400,000 cm⁻¹."], "density_g_per_cm3": {"mean": 3.158, "standard_error": 0.018, "cells": 6}, "youngs_modulus_gpa": {"mean": 14.873, "standard_error": 0.921, "cells": 5}, "refractive_index": {"mean": 2.474, "standard_error": 0.012, "cells": 4}, "static_dielectric_constant": {"mean": 8.688, "standard_error": 0.128, "cells": 3}, "tauc_gap_ev": {"mean": 2.102, "standard_error": 0.042, "cells": 4}, "mean_coordination": {"mean": 2.41, "standard_error": 0.007, "cells": 6}, "mean_bond_length_angstrom": {"mean": 2.293, "standard_error": 0.001, "cells": 6}, "formation_energy_ev_per_atom": {"mean": -0.066, "standard_error": 0.002, "cells": 6}, "reuss_lower_bound_on_youngs_modulus_gpa": 12.546, "neighbours": {"As": {"As": {"number": 0.294, "median_distance_angstrom": 2.529}, "S": {"number": 2.702, "median_distance_angstrom": 2.282}}, "S": {"As": {"number": 1.957, "median_distance_angstrom": 2.282}, "S": {"number": 0.029, "median_distance_angstrom": 2.037}}}, "spectrum": {"note": "Near and below the gap it includes the defect states that so fast a quench leaves.", "photon_energy_ev": [1.1, 1.6, 2.1, 2.6, 3.1, 3.6, 4.1, 4.6, 5.1], "epsilon_2": [0.485, 0.205, 0.227, 1.265, 3.129, 5.515, 6.928, 7.855, 8.179]}, "notes_on_the_results": {"remarks": ["Cell 2 gave no response to a field. Its gap in r²SCAN is under 0.25 eV, which is too narrow for a finite field.", "Cell 2 gave no elastic constants. They came out unstable, which this method's noise can cause.", "HSE06's highest filled and lowest empty levels at Γ, which may be a defect's, lie 1.35, 0.17, 2.11, 2.04 eV apart in the cells. It puts the six levels on each side of the gap 0.56 eV further apart, on average, than r²SCAN does.", "The cells' own indices are 2.445, 2.493, 2.462, 2.495, and those cells' mean density is 3.148 g/cm³."]}, "run_times": ["melt and quench on a learned NEP in LAMMPS, and an anneal on PET-MAD-S 1.6, 6 runs (100 atoms): 1,197 to 1,310 s each on 4 vCPUs (AMD EPYC).", "r²SCAN+rVV10 relaxation in VASP, 6 runs (100 atoms): 362 to 1,399 s each on 16 vCPUs (AMD EPYC).", "r²SCAN response to a field in VASP, 3 runs (100 atoms): 997 to 2,567 s each on 16 vCPUs (AMD EPYC, Intel Xeon).", "r²SCAN+rVV10 force constants in VASP, 3 runs (100 atoms): 519 to 816 s each on 16 vCPUs (AMD EPYC, Intel Xeon).", "r²SCAN+rVV10 elastic constants in VASP, 5 runs (100 atoms): 612 to 1,649 s each on 16 vCPUs (AMD EPYC, Intel Xeon).", "HSE06 levels in VASP, 4 runs (100 atoms): 200 to 264 s each on 16 vCPUs (AMD EPYC).", "r²SCAN optical spectrum in VASP, 4 runs (100 atoms): 609 to 821 s each on 16 vCPUs (AMD EPYC).", "r²SCAN response to a field in VASP, with no result: 67 s on 16 vCPUs (Intel Xeon).", "r²SCAN+rVV10 elastic constants in VASP, with no result: 1,173 s on 16 vCPUs (AMD EPYC)."]}